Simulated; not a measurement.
{"formula": "AgAlS2", "space_group": "P3m1", "property": "point defect", "of": {"defect": "S vacancy", "site_is_one_of": [["S", "1a", 0, 0, 0.6462], ["S", "1c", "2/3", "1/3", 0.2614]]}, "method": {"name": "DD-RSH-CAM supercell at one k-point, with the atoms held where r²SCAN left them after a search in PBEsol, and corrected for its size", "program": "VASP 6.6.1, with our DFT code for the band gap and the permittivities, and pydefect 0.10.1 for the correction", "known_error": "Seven anion vacancies' levels were 0.2 eV from measured ones on average."}, "notes": ["Charges from +2 to 0 were calculated, in a supercell of 48 atoms whose images lie 9.8 Å apart. There, at one mean-value k-point, away from Γ, VASP relaxed eight defect structures with PBEsol, and then, with r²SCAN, the best at each charge that the defect held. A relaxation stops, often at its first step in the second functional, once it is predicted to gain under 4 meV more in the first or 8 meV in the second, and that gain is counted. One that runs out of steps may have up to 50 meV left. The size correction (after Kumagai and Oba) uses a static permittivity of 10 to 33 by axis.", "The remaining notes are on the crystal's structure and ground state.", "The measured crystal that matches it was made under high pressure, and may be only metastable at normal pressure.", "A real form can lie above another if it is made at high pressure or temperature. DFT can also misrank two forms, as r²SCAN puts rutile above anatase, and hcp Co above bcc.", "r²SCAN puts Cu's and Ag's filled d levels too high, so such a compound's gap is typically 0.6 to 1.1 eV too narrow, and can close."], "caution": "Some of these results are doubtful; see the notes after them.", "structure": {"cell": {"a": 3.517, "c": 6.852}, "sites": [["Ag", "1a", 0, 0, 0], ["Al", "1b", "1/3", "2/3", 0.4652], ["S", "1a", 0, 0, 0.6462], ["S", "1c", "2/3", "1/3", 0.2614]], "relaxed_in": "r²SCAN", "starting_structure": "a measured one from the Crystallography Open Database"}, "values": {"host_band_gap_eV": 3.09, "stable_charges": [2, 0], "further_charges_may_be_stable": true, "transition_levels": [{"charges": "+2/0", "above_valence_band_eV": 1.99, "below_conduction_band_eV": 1.11}]}, "ground_state": {"method": "r²SCAN", "program": "our DFT code", "energy_above_hull_meV_per_atom": 74, "magnetic_order": "none"}, "notes_on_the_results": {"notes": ["The perfect crystal gains by a distortion that a defect or a carrier set off in another calculation, so it is probably unstable at 0 K, and these numbers are for the undistorted form.", "VASP then ran DD-RSH-CAM on three of the defect's structures and on the perfect cell, with the atoms held. Those are the states that were stable in r²SCAN or might become so, and the hybrid hasn't tested any other charge. The valence-band top is the perfect cell's highest level, moved by r²SCAN's step from its k-point to the true top, and the gap of 3.1 eV is DD-RSH-CAM's by our DFT code. DD-RSH-CAM's share of exact exchange falls from 100% at short range to 15% at long range, which is the inverse of the crystal's electronic permittivity, and is half way between at 0.4 Å.", "As the Fermi level rises through the gap, the defect's charge goes from +2 to 0. (+2/0) lies 1.99 eV above the valence-band top and 1.11 eV below the conduction-band bottom. It takes more than one electron at once (negative U), and there the charge +1 lies 0.16 eV higher. No negative state was found to be stable in the gap.", "Counting from the valence-band top, the study from r²SCAN's energies, in HSE06's gap of 2.8 eV, has (+2/0) at 1.73 eV. That puts (+2/0) 1.11 eV below HSE06's conduction-band bottom.", "At a charge of +2, its 3 nearest Al (at first 2.46 Å away) move about 0.25 Å outwards, and its 3 nearest Ag (at first 2.71 Å away) move about 0.6 Å outwards. At a charge of 0, its 3 nearest Al (at first 2.46 Å away) move about 0.1 Å outwards, and its 3 nearest Ag (at first 2.71 Å away) move by 0.5 to 0.7 Å inwards.", "At a charge of 0 at least one starting structure didn't settle, or rearranged the whole cell, and is left out. It didn't settle on every site, so a lower one may have been missed. No run was made at a negative charge, since the search stops where PBEsol shows no level of the defect's own for more electrons, so such a state isn't ruled out.", "The remaining notes are on the crystal's structure and ground state.", "The crystal lies 74 meV per atom above another structure of this formula, a measured one (COD 1509153) in space group I-42d."]}, "run_times": {"this_property": ["Our DFT code, r²SCAN DFPT permittivity and Born charges with their ground state (4 atoms, 243 k-points, further k-points of its own for the field's response): 40 s on 4 vCPUs (AMD EPYC).", "Our DFT code, RPA@r²SCAN dielectric matrix at one q-point with its ground state (4 atoms, 9 k-points, 659 empty bands, 150 eV screening cutoff): 6 s on 4 vCPUs (AMD EPYC).", "Our DFT code, DD-RSH-CAM single point (4 atoms, 196 k-points): 15 s on 16 vCPUs (AMD EPYC).", "Our DFT code, DD-RSH-CAM's screened stand-in single point with band energies (4 atoms, 196 k-points, bands at 4 k-points): 25 s on 16 vCPUs (AMD EPYC).", "Our DFT code, r²SCAN single point (4 atoms, 196 k-points): 4 s on 4 vCPUs (AMD EPYC).", "Our DFT code, HSE06 single point with band energies (4 atoms, 196 k-points, bands at 4 k-points): 24 s on 16 vCPUs (AMD EPYC).", "Our DFT code, r²SCAN single point with band energies (4 atoms, 320 k-points, bands at 4 k-points): 5 s on 4 vCPUs (AMD EPYC).", "Our DFT code, r²SCAN DFPT Γ-point phonons, permittivity and Born charges with their ground state (4 atoms, 243 k-points, further k-points of its own for the field's response): 32 s on 4 vCPUs (AMD EPYC).", "Our DFT code, r²SCAN DFPT Γ-point phonons with their ground state (4 atoms, 972 k-points): 10 s on 16 vCPUs (AMD EPYC).", "pydefect, finite-size charge corrections, 9 runs: 2 to 3 s each on 4 vCPUs, summing to 19 s.", "Its runs, timed or not, include those on the perfect crystal, and the semilocal search for the defect's structures."]}}